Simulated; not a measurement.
{"formula": "Zr3RhCu2", "space_group": "Cmmm", "property": "orbital make-up of the electronic states", "method": {"name": "r²SCAN, with Löwdin's projections of the states", "program": "our DFT code", "known_error": "In our tests on 61 crystals, our DFT code and VASP agreed within 0.05 eV on a centre and 1 point on a share nine times in ten, but another choice of orbitals often changes a share by 10 to 60% of itself, and typically moves a centre by 0.1 eV, or by 0.3 for an early metal's d and 0.7 for a metal's p."}, "notes": ["Our DFT code projects the states on free atoms' orbitals, made orthogonal by Löwdin's method, and our own script averages over energy, so counts and shares are approximate.", "A shell's centre is the mean energy of the middle 80% of its filled states, over all its element's atoms, and its marks are the means around their 10% and 90% points. Its count includes its share of the bonds, so a formally empty shell has one too.", "Energies are from the Fermi level, and states are counted down to −12 eV, or −17 for Zr 4d. A shell may have gaps between its marks, so its centre is a mean and needn't be a level. Weight in a distant band can pull a mark far out, and the centre too.", "Densities of states are of both spins, and are converged to about 5%, except beside narrow peaks and in dips. Those at the Fermi level are averaged over about 0.1 eV, so beside a steep edge they take in its tail.", "The rest of the states lies in shells that aren't named, such as most elements' outer s, or in no orbital, as between the atoms. Most metals' empty p shells aren't projected on, so their neighbours' counts and shares take in part of that weight."], "values": {"filled_shells": {"Zr 4d": {"electrons_per_atom": 3.1, "centre_eV": -2.24, "lower_mark_eV": -4.5, "upper_mark_eV": -0.2}, "Rh 4d": {"electrons_per_atom": 8.3, "centre_eV": -3.24, "lower_mark_eV": -4.3, "upper_mark_eV": -1.8}, "Cu 3d": {"electrons_per_atom": 9.6, "centre_eV": -3.31, "lower_mark_eV": -4.0, "upper_mark_eV": -2.4}}, "states_at_the_fermi_level_per_eV_per_atom": 0.91, "mean_states_per_eV_per_atom_in_ranges_from_the_fermi_level": {"−1.5 to 0 eV": 0.72, "−0.3 to 0 eV": 0.95, "0 to 0.3 eV": 0.71, "0 to 1.5 eV": 0.93}, "shares_at_the_fermi_level_percent": {"Zr 4d": 72, "Cu 3d": 9, "Rh 4d": 6, "the rest": 13}, "states_at_the_fermi_level_per_eV_per_atom_of_its_element": {"Zr 4d": 1.32, "Rh 4d": 0.33, "Cu 3d": 0.24}}, "structure": {"cell": {"a": 4.58, "b": 13.706, "c": 3.327}, "sites": [["Zr", "2a", 0, 0, 0], ["Zr", "4i", 0, 0.3351, 0], ["Rh", "2c", 0.5, 0, 0.5], ["Cu", "4j", 0, 0.1726, 0.5]], "relaxed_in": "r²SCAN", "starting_structure": "a calculated one from the Alexandria database"}, "ground_state": {"method": "r²SCAN", "program": "our DFT code", "energy_above_hull_meV_per_atom": 57, "magnetic_order": "none"}, "notes_on_the_results": {"notes": ["Within 1.5 eV of the Fermi level the density of states, per eV and atom and averaged over about 0.1 eV, is highest (1.20) at +1.10 eV. Within 1.5 eV of the Fermi level it is lowest (0.47) at the lower end of that range."]}, "run_times": {"this_property": ["Our DFT code, r²SCAN single point with density of states (6 atoms, 704 k-points, 4,500-point k-mesh for the density of states): 19 s on 16 vCPUs (AMD EPYC)."]}}